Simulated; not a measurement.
{"formula": "Na2Sb4O7", "space_group": "C2/c", "property": "electric field gradients and quadrupole couplings", "method": {"name": "r²SCAN", "program": "dft", "known_error": "In our tests on 74 crystals, 83 quadrupole couplings of various elements lay typically 10% from the measured ones, and within 25% four times in five, though small ones can be far off."}, "notes": ["The gradients are for atoms at rest. Vzz is the tensor's principal value of largest size. A coupling is the size of eQVzz/h, for the isotope's tabulated quadrupole moment Q (Stone, IAEA, INDC(NDS)-0833, 2021). A site's number counts its element's sites in the structure's order.", "Spin–orbit coupling is left out, which can move the gradients at and beside Sb. In our tests it moved some heavy elements' by next to nothing, and Bi's in Bi₂Se₃ by over half.", "The remaining notes are on the crystal's structure and ground state.", "The gap in r²SCAN is typically 20 to 30% too narrow, by our tests."], "values": {"sites": {"Na": {"Vzz_1e21_V_per_m2": 1.97, "asymmetry": 0.24, "isotope": "23Na", "quadrupole_coupling_size_MHz": 4.96, "highest_NQR_line_MHz": 2.5}, "Sb1": {"Vzz_1e21_V_per_m2": -37.3, "asymmetry": 0.06, "Vzz_axis": "at 39° to its shortest bond (to O)", "isotope": "121Sb", "quadrupole_coupling_size_MHz": 490, "highest_NQR_line_MHz": 147}, "Sb2": {"Vzz_1e21_V_per_m2": -39.5, "asymmetry": 0.53, "Vzz_axis": "at 43° to its shortest bond (to O)", "isotope": "121Sb", "quadrupole_coupling_size_MHz": 519, "highest_NQR_line_MHz": 148}, "O1": {"Vzz_1e21_V_per_m2": 9.13, "asymmetry": 0.59, "isotope": "17O", "quadrupole_coupling_size_MHz": 5.65, "highest_NQR_line_MHz": 1.6}, "O2": {"Vzz_1e21_V_per_m2": 8.07, "asymmetry": 0.4, "isotope": "17O", "quadrupole_coupling_size_MHz": 5.0, "highest_NQR_line_MHz": 1.46}, "O3": {"Vzz_1e21_V_per_m2": -6.65, "asymmetry": 0.65, "isotope": "17O", "quadrupole_coupling_size_MHz": 4.11, "highest_NQR_line_MHz": 1.15}, "O4": {"Vzz_1e21_V_per_m2": 7.97, "asymmetry": 0.68, "isotope": "17O", "quadrupole_coupling_size_MHz": 4.94, "highest_NQR_line_MHz": 1.38}}}, "structure": {"cell": {"a": 11.259, "b": 16.712, "c": 5.688, "beta": 117}, "sites": [["Na", "8f", 0.0801, 0.0931, 0.0731], ["Sb", "8f", 0.1421, 0.2453, 0.682], ["Sb", "8f", 0.214, 0.4318, 0.2758], ["O", "4e", 0, 0.8044, 0.25], ["O", "8f", 0.1357, 0.1357, 0.4932], ["O", "8f", 0.2067, 0.3158, 0.0422], ["O", "8f", 0.1935, 0.0131, 0.8996]], "relaxed_in": "r²SCAN", "starting_structure": "a measured one from the Crystallography Open Database"}, "ground_state": {"method": "r²SCAN", "program": "dft", "energy_above_hull_meV_per_atom": 0, "magnetic_order": "none"}, "notes_on_the_results": {"notes": ["By Löwdin's projections, Sb1's p orbital along the axis of Vzz holds 0.92 electrons, and the two across it 0.54 each on average; Sb2's p orbital along the axis of Vzz holds 0.92 electrons, and the two across it 0.54 each on average. These counts move charge from anions to cations, so they compare only between sites with like neighbours, and to about 0.03 electron. In our tests such counts followed large changes of a gradient, but not always those of about 10%."]}, "run_times": {"this_property": ["r²SCAN single point with electric field gradients (26 atoms, 96 k-points): 12 s on 16 vCPUs (AMD EPYC).", "r²SCAN single point (26 atoms, 96 k-points): 23 s on 16 vCPUs (AMD EPYC).", "Together these used 9.3 vCPU-minutes."]}}